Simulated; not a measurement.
{"material": "Tl on InP(001)", "family": "semiconductors under one contact", "design": {"semiconductor": "InP", "face": "(001)", "contact": "Tl"}, "name": "Tl on InP(001)", "semiconductor": "InP", "semiconductor_face": "(001)", "contact": "Tl", "contact_structure": "hcp", "contact_space_group": "P6_3/mmc", "spin": "none, so any magnetic order is left out", "terminating_element": null, "segregated_element": null, "method": "Periodic cells of alternating semiconductor and contact, each with two interfaces and its own orientation of the contact, which takes the strain. The learned potential PET-MAD chose each cell's endings and arrangement. Our DFT code then relaxed all but the semiconductor's middle in r²SCAN (PAW, 480 eV). A barrier joins r²SCAN's Fermi level to the bulk's HSE06 band edges through the electrostatic potential in that middle, with spin–orbit coupling in the valence edge. It and the interface energy are means of the cell's two interfaces. The interface energy is against the bulk semiconductor and the strained contact, whose strain energy is the learned potential's, at the chemical potentials given, which are in the middle of any range that is left free, and against the pure element for any added atoms. That with no reservoir has each cell at the potentials that favour it least, of those that the two crystals allow. A relaxation has settled once its forces are under 0.12 eV/Å and the next step promises under 0.03 eV, or once they are under 0.35 eV/Å and two steps have gained under 0.03 eV.", "check_against_measurements": {"summary": "The calculated electron barriers were compared with 84 published values, for cleanly laid metals and a few silicides on 16 semiconductors, and their difference between two semiconductors under one contact was 0.42 eV off (root mean square), or 0.38 eV without two partly finished cases. Diamond, SiC, GaN and ZnO were then set aside, as their barriers had been 0.6 to 1.2 eV off in separate checks of changing the contact, and on the other eleven it was 0.30 eV off, against 0.58 eV for predicting none, with barriers that were 0.16 eV too low on average, and nearly 0.4 eV on ZnS, ZnTe and CdTe. The difference between two contacts on one III–V crystal was worse than predicting none, and so was that between two nitrides or other such compounds on Si or Ge. On Ge, counting a later comparison, six of the seven contacts that were calculated under 0.35 eV measure 0.49 to 0.60. The ordered alloys, InAs, GaSb, AlSb, AlP, BP, BAs, BeTe, CdSe, the polar faces of CdS, compound contacts on any of these but Si and Ge, hole barriers, interface energies and the effect of changing the face are unchecked.", "properties": {"electron barrier": {"bar": "missed, with an error in a change of 0.42 eV, against a bar of 0.40 and 1.50 for predicting no change, once two partly finished cases are counted", "least_change_taken_as_resolved": "0.45 eV"}}, "failed": {"a barrier's change between two contacts on one III–V crystal": "an error in a change of 0.22 eV, against a bar of 0.40 and 0.17 for predicting no change", "a barrier's change between two nitrides or other such compounds on Si or Ge": "an error in a change of 0.36 eV, against a bar of 0.40 and 0.26 for predicting no change"}}, "notes": ["with one cell, the barrier is that of the arrangement found, and another search could give a different one", "every interface is clean and at 0 K; the search lets the outer 3 to 4 Å of each crystal mix, which for a reactive metal can take up most or all of the contact, as that may be only 11 Å thick", "the search is short and can miss the lowest arrangement, and the barriers have no image lowering or band bending", "the k-mesh is shifted to leave out the zone's centre, so states at a band's very edge aren't sampled; a negative barrier means that the Fermi level lies in the band, and its size is rough", "VASP supplied the band edges' small steps from the k-mesh to the true extrema, and the spin–orbit shift"], "caution": "Some of these results are doubtful; see the notes after them.", "electron_barrier_eV": 0.64, "hole_barrier_eV": 0.7, "hse06_band_gap_eV": 1.34, "interface_energy_J_per_m2": 0.75, "interface_energy_with_no_reservoir_J_per_m2": 0.92, "values_are": "means over the cells", "cells_without_a_result": 0, "barrier_standard_error_eV": 0.14, "barrier_standard_error_is": "from the 0.14 eV by which such a contact's cells usually scatter", "chemical_potentials_against_the_elements_eV": {"In": -0.38, "P": -0.38, "Tl": 0.0}, "cells": [{"contact_face": "(0001)", "contact_strains_percent": [0.2, -3.6], "area_angstrom2": 52.3, "formula": "In24P27Tl28", "electron_barrier_eV": 0.64, "hole_barrier_eV": 0.7, "interface_energy_J_per_m2": 0.75, "k_mesh": [6, 4, 1], "largest_force_eV_per_angstrom": 0.06, "relaxation_settled": true, "thickest_mixed_layer_angstrom": 0.0, "contact_atoms": 28, "contact_atoms_over_3.6_angstrom_from_the_semiconductors": 20, "structure_from_the_learned_potential": {"lattice_angstrom": [[4.174, 4.174, 0.0], [-8.349, 4.174, 0.0], [-2.817, -4.335, 41.324]], "species": ["Tl", "Tl", "Tl", "Tl", "Tl", "Tl", "Tl", "Tl", "Tl", "P", "P", "P", "In", "In", "In", "P", "P", "P", "In", "In", "In", "P", "P", "P", "In", "In", "In", "P", "P", "P", "In", "In", "In", "P", "P", "P", "In", "In", "In", "P", "P", "P", "In", "In", "In", "P", "P", "P", "In", "In", "In", "P", "P", "P", "In", "In", "In", "P", "P", "P", "Tl", "Tl", "Tl", "Tl", "Tl", "Tl", "Tl", "Tl", "Tl", "Tl", "Tl", "Tl", "Tl", "Tl", "Tl", "Tl", "Tl", "Tl", "Tl"], "cartesian_positions_angstrom": [[1.206, 4.888, -16.429], [-5.502, 3.103, -16.436], [0.389, 1.552, -16.293], [-2.167, 3.979, -16.41], [-4.632, 6.494, -16.248], [-0.543, 4.177, -13.518], [-3.683, 4.156, -13.505], [2.579, 4.174, -13.347], [-6.788, 4.172, -13.364], [-0.002, 2.037, -11.911], [-4.174, 6.306, -11.909], [0.0, 6.25, -11.835], [-6.266, 6.26, -10.345], [-2.073, 2.066, -10.34], [-2.101, 6.273, -10.343], [-2.087, 4.168, -8.873], [2.091, 4.165, -8.852], [-6.264, 4.178, -8.854], [-4.17, 4.171, -7.388], [4.174, 4.174, -7.375], [-0.005, 4.171, -7.388], [-4.172, 6.255, -5.901], [-0.003, 2.086, -5.901], [-4.172, 2.083, -5.905], [-2.087, 2.087, -4.428], [-2.087, 6.262, -4.428], [2.087, 2.087, -4.428], [-2.087, 4.174, -2.952], [-6.262, 4.174, -2.952], [2.087, 4.174, -2.952], [4.174, 4.174, -1.476], [0.0, 4.174, -1.476], [-4.174, 4.174, -1.476], [0.0, 2.087, 0.0], [-4.174, 2.087, 0.0], [-4.174, 6.262, 0.0], [-2.087, 6.262, 1.476], [2.087, 2.087, 1.476], [-2.087, 2.087, 1.476], [-6.262, 4.174, 2.952], [2.087, 4.174, 2.952], [-2.087, 4.174, 2.952], [0.0, 4.174, 4.428], [-4.174, 4.174, 4.428], [0.0, 0.0, 4.428], [-4.171, 2.084, 5.901], [-4.179, 6.264, 5.902], [-0.0, 2.085, 5.903], [2.083, 2.098, 7.389], [-2.087, 2.083, 7.388], [-2.088, 6.264, 7.375], [-6.256, 4.174, 8.85], [-2.099, 4.177, 8.85], [2.084, 4.177, 8.876], [-0.024, 4.187, 10.341], [-4.161, 8.337, 10.339], [-4.177, 4.179, 10.346], [-0.001, 2.088, 11.838], [-4.129, 6.268, 11.915], [-0.056, 6.259, 11.91], [-2.099, 4.697, 13.369], [-6.262, 3.684, 13.355], [2.068, 2.631, 13.511], [-2.085, 1.579, 13.504], [-3.683, 5.9, 16.31], [2.231, 4.251, 16.418], [-0.291, 6.727, 16.262], [-1.084, 3.407, 16.42], [-7.002, 5.075, 16.442], [-6.25, 3.289, 19.216], [-2.96, 4.129, 19.165], [-0.38, 1.632, 19.35], [-5.371, 6.625, 19.321], [0.385, 4.979, 19.253], [-4.835, 4.785, 22.135], [-1.572, 5.608, 22.023], [1.042, 3.122, 22.086], [-8.116, 3.958, 22.151], [-2.389, 2.28, 21.972]]}, "structure_relaxed_in_r2scan": {"lattice_angstrom": [[4.174, 4.174, 0.0], [-8.349, 4.174, 0.0], [-4.148, -4.545, 41.322]], "species": ["Tl", "Tl", "Tl", "Tl", "Tl", "Tl", "Tl", "Tl", "Tl", "P", "P", "P", "In", "In", "In", "P", "P", "P", "In", "In", "In", "P", "P", "P", "In", "In", "In", "P", "P", "P", "In", "In", "In", "P", "P", "P", "In", "In", "In", "P", "P", "P", "In", "In", "In", "P", "P", "P", "In", "In", "In", "P", "P", "P", "In", "In", "In", "P", "P", "P", "Tl", "Tl", "Tl", "Tl", "Tl", "Tl", "Tl", "Tl", "Tl", "Tl", "Tl", "Tl", "Tl", "Tl", "Tl", "Tl", "Tl", "Tl", "Tl"], "cartesian_positions_angstrom": [[1.167, 5.301, -16.199], [-5.692, 3.237, -16.657], [0.242, 1.874, -15.954], [-2.296, 4.282, -16.686], [-4.921, 6.548, -16.329], [-0.634, 4.225, -13.549], [-3.747, 4.123, -13.655], [2.494, 4.124, -13.183], [-6.834, 4.114, -13.318], [0.026, 2.043, -11.923], [-4.194, 6.258, -11.9], [-0.007, 6.264, -11.826], [-6.268, 6.248, -10.319], [-2.07, 2.069, -10.354], [-2.102, 6.261, -10.347], [-2.089, 4.163, -8.873], [2.086, 4.168, -8.849], [-6.266, 4.163, -8.844], [-4.168, 4.164, -7.387], [4.17, 4.168, -7.373], [-0.01, 4.175, -7.388], [-4.174, 6.251, -5.903], [-0.002, 2.088, -5.904], [-4.175, 2.083, -5.903], [-2.087, 2.087, -4.428], [-2.087, 6.262, -4.428], [2.087, 2.087, -4.428], [-2.087, 4.174, -2.952], [-6.262, 4.174, -2.952], [2.087, 4.174, -2.952], [4.174, 4.174, -1.476], [0.0, 4.174, -1.476], [-4.174, 4.174, -1.476], [0.0, 2.087, 0.0], [-4.174, 2.087, 0.0], [-4.174, 6.262, 0.0], [-2.087, 6.262, 1.476], [2.087, 2.087, 1.476], [-2.087, 2.087, 1.476], [-6.262, 4.174, 2.952], [2.087, 4.174, 2.952], [-2.087, 4.174, 2.952], [0.0, 4.174, 4.428], [-4.174, 4.174, 4.428], [0.0, 0.0, 4.428], [-4.168, 2.086, 5.906], [-4.179, 6.264, 5.904], [0.002, 2.09, 5.906], [2.085, 2.101, 7.386], [-2.08, 2.09, 7.387], [-2.087, 6.261, 7.37], [-6.257, 4.175, 8.842], [-2.097, 4.182, 8.855], [2.098, 4.184, 8.871], [-0.006, 4.215, 10.33], [-4.149, 8.339, 10.343], [-4.188, 4.182, 10.338], [0.06, 2.109, 11.796], [-4.158, 6.261, 11.906], [-0.065, 6.283, 11.909], [-2.094, 4.692, 13.256], [-6.357, 3.649, 13.4], [2.07, 2.559, 13.613], [-2.021, 1.594, 13.431], [-3.539, 5.92, 16.312], [2.53, 4.386, 16.301], [-0.059, 6.811, 15.946], [-0.736, 3.548, 16.207], [-6.866, 5.093, 16.643], [-5.79, 3.195, 19.031], [-2.644, 3.965, 18.847], [0.032, 1.634, 19.653], [-4.878, 6.696, 19.423], [0.701, 4.821, 19.034], [-5.241, 4.634, 21.938], [-1.932, 5.425, 21.633], [0.808, 3.09, 22.456], [-8.434, 3.913, 22.527], [-2.668, 2.114, 21.792]]}}], "notes_on_the_results": {"notes": ["in cell 1 the two interfaces together are rich in the semiconductor's anions, as the search could choose among a face's endings and add atoms; a real contact with fewer to draw on could have another barrier", "the search could add or remove atoms at the chemical potentials given, as if from a reservoir, and the interface energy includes what that gained; had the two crystals been their only source, with pure elements left over, the same cells would give 0.92 J/m², or less if those elements reacted in turn", "in cell 1 the thin contact has sheared, changed its structure or lost its order, as most atoms in its middle have left its crystal's sites, and the interface energy includes what that gained"]}, "run_times": ["structure search with the learned potential PET-MAD (79 atoms): 553 s on 16 vCPUs (AMD EPYC).", "r²SCAN relaxation in our DFT code (79 atoms): 144 s on 16 vCPUs (AMD EPYC).", "r²SCAN single point in our DFT code (79 atoms): 307 s on 16 vCPUs (AMD EPYC)."]}